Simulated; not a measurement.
{"formula": "Mg2Pt3Ga5", "space_group": "Cmc2_1", "property": "relaxed structure and formation energy", "method": {"name": "r²SCAN", "program": "our DFT code", "known_error": "On alloys and other crystals with few anions or none in our tests, it missed measured formation enthalpies by 0.05 eV per atom and volumes by 1.5% on average. Its competing phases and elements may have used any of our builds. Put on one zero, their energies agreed within 0.13 meV per atom in nine of ten, but about one magnetic run in fifty ended in another state."}, "notes": ["A learned potential took the relaxation's first steps, and DFT finished it. No distortion of lower symmetry was looked for, except any that an order of spins or orbitals brings, so the crystal may be unstable against one.", "The values with spin–orbit coupling rest on a further run, with no atom moved. All the others leave it out. In our tests on six compounds, our DFT code and VASP differed by 0.01 eV per atom on average in the coupling's effect on the formation energy.", "The hull is built from a list of measured and predicted phases of these elements, in the same method. Most of those were relaxed by a learned potential and then loosely by DFT, which in a few left the potential's cell as it was.", "In our tests the cohesive energies of 22 transition metals missed by 0.4 eV per atom on average, and a compound carries its elements' errors in proportion.", "The states at the Fermi level are averaged over about 0.1 eV.", "A label such as Mg1 counts that element's sites, in the structure's order.", "The formation energy is relative to hcp Mg, fcc Pt and α-Ga.", "Our list of phases has no other structure of this formula, so none was compared."], "values": {"formation_energy_eV_per_atom": -0.608, "energy_above_hull_meV_per_atom": 71, "cohesive_energy_eV_per_atom": 4.07, "band_gap_eV": 0.0, "states_at_fermi_level_per_eV_per_atom": 0.43, "unenhanced_sommerfeld_coefficient_mJ_per_K2_per_mol_of_atoms": 1.01, "density_g_per_cm3": 9.64, "volume_Å3_per_atom": 16.93, "magnetic_order": "none", "formation_energy_with_spin_orbit_eV_per_atom": -0.594, "band_gap_with_spin_orbit_eV": 0.0, "states_at_fermi_level_with_spin_orbit_per_eV_per_atom": 0.42, "dimensions_of_bonding": 3, "is_polar": true, "nearest_neighbours_Å": {"Pt–Ga": 2.51, "Mg–Pt": 2.66}, "neighbours": {"Mg1": "5 Pt (1 at 2.66, 2 at 2.88 and 2 at 3.01 Å) and 8 Ga at 2.96 to 3.34 Å", "Mg2": "4 Pt (2 at 2.79 and 2 at 2.89 Å) and 10 Ga at 2.92 to 3.23 Å", "Pt1": "6 Ga at 2.51 to 2.72 Å and 3 Mg (1 at 2.66 and 2 at 2.79 Å)", "Pt2": "7 Ga at 2.53 to 2.71 Å and 2 Mg at 2.89 Å", "Pt3": "5 Ga at 2.53 to 2.64 Å and 4 Mg (2 at 2.88 and 2 at 3.01 Å)", "Ga1": "3 Pt (2 at 2.54 and 1 at 2.67 Å), 3 Ga (1 at 2.55 and 2 at 2.91 Å) and 4 Mg (1 at 3.01, 2 at 3.23 and 1 at 3.34 Å)", "Ga2": "3 Pt (2 at 2.53 and 1 at 2.60 Å), 4 Ga (1 at 2.55, 1 at 2.83 and 2 at 2.98 Å) and 3 Mg (2 at 2.92 and 1 at 3.08 Å)", "Ga3": "4 Pt (1 at 2.51 and 3 at 2.55 Å), 5 Ga (1 at 2.83, 2 at 2.92 and 2 at 2.98 Å) and 3 Mg (1 at 2.98 and 2 at 3.04 Å)", "Ga4": "4 Pt (1 at 2.58, 1 at 2.71 and 2 at 2.72 Å), 3 Ga (2 at 2.92 and 1 at 3.10 Å) and 3 Mg (2 at 3.11 and 1 at 3.17 Å)", "Ga5": "4 Pt (1 at 2.53, 2 at 2.59 and 1 at 2.64 Å), 3 Ga (2 at 2.91 and 1 at 3.10 Å) and 5 Mg (2 at 2.96, 1 at 3.00 and 2 at 3.26 Å)"}, "shortest_distances_of_other_pairs_Å": {"Mg–Mg": 3.7, "Pt–Pt": 3.8}, "lowest_mixture_of_other_formulas": [{"formula": "MgPtGa2", "space_group": "Cmcm", "share_of_atoms": 0.4, "formation_energy_eV_per_atom": -0.637, "structure_is_from": "OQMD"}, {"formula": "PtGa2", "space_group": "Fm-3m", "share_of_atoms": 0.3, "formation_energy_eV_per_atom": -0.63, "structure_is_from": "the Materials Project"}, {"formula": "MgPtGa", "space_group": "Pnma", "share_of_atoms": 0.3, "formation_energy_eV_per_atom": -0.782, "structure_is_by_analogy": true}], "energy_above_that_mixture_meV_per_atom": 71}, "structure": {"cell": {"a": 4.036, "b": 23.76, "c": 7.06}, "sites": [["Mg", "4a", 0, 0.0235, 0], ["Mg", "4a", 0, 0.3188, 0.1255], ["Pt", "4a", 0, 0.113, 0.7739], ["Pt", "4a", 0, 0.268, 0.6392], ["Pt", "4a", 0, 0.4554, 0.7822], ["Ga", "4a", 0, 0.0995, 0.3977], ["Ga", "4a", 0, 0.2052, 0.337], ["Ga", "4a", 0, 0.207, 0.9356], ["Ga", "4a", 0, 0.3771, 0.529], ["Ga", "4a", 0, 0.4449, 0.1541]], "relaxed_in": "r²SCAN", "before_relaxation": {"source": "a calculated one from the Alexandria database", "space_group": "Cmc2_1", "cell": {"a": 4.033, "b": 24.08, "c": 7.194}, "sites": [["Mg", "4a", 0, 0.0235, 0], ["Mg", "4a", 0, 0.3191, 0.1291], ["Pt", "4a", 0, 0.1128, 0.7758], ["Pt", "4a", 0, 0.2663, 0.6293], ["Pt", "4a", 0, 0.4564, 0.7843], ["Ga", "4a", 0, 0.1, 0.3985], ["Ga", "4a", 0, 0.2039, 0.3283], ["Ga", "4a", 0, 0.2079, 0.928], ["Ga", "4a", 0, 0.3768, 0.5351], ["Ga", "4a", 0, 0.4451, 0.1536]]}}, "notes_on_the_results": {"notes": ["No lower state came from starting with parallel or opposed spins."]}, "run_times": {"relaxation_and_ground_state": ["The learned potential PET-MAD, first guess at the structure, which DFT may not use (20 atoms): 15 s on 4 vCPUs (Intel Xeon).", "Our DFT code, r²SCAN single point, 2 runs (20 atoms): 51 s (135 k-points, light settings) and 82 s (36 k-points, spin-polarised) on 4 vCPUs (Intel Xeon).", "Our DFT code, r²SCAN single point, 10 runs (20 atoms): from 10 s to 45 s (both of those: 135 k-points, spin-polarised, light settings) on 16 vCPUs, summing to 3.5 min.", "Our DFT code, r²SCAN relaxation (20 atoms, 120 k-points, 8 steps): 72 s on 16 vCPUs (Intel Xeon).", "Our DFT code, r²SCAN single point with band energies (20 atoms, 144 k-points, bands at 168 k-points): 62 s on 16 vCPUs (Intel Xeon).", "Our DFT code, r²SCAN single point with density of states (20 atoms, 80 k-points, 640-point k-mesh for the density of states): 17 s on 16 vCPUs (AMD EPYC).", "Our DFT code, r²SCAN+SOC single point with density of states (20 atoms, 80 k-points, 640-point k-mesh for the density of states): 75 s on 16 vCPUs (AMD EPYC).", "Together these used 2.1 vCPU-hours."]}}